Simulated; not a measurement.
{"material": "NbB₂ on α-Ga₂O₃(0001)", "family": "contacts to zinc oxide and gallium oxide", "design": {"semiconductor": "alpha-Ga2O3", "face": "(0001)", "contact": "NbB2"}, "name": "NbB₂ on α-Ga₂O₃(0001)", "semiconductor": "alpha-Ga2O3", "semiconductor_face": "(0001)", "contact": "NbB2", "contact_structure": "AlB₂ type", "contact_space_group": "P6/mmm", "spin": "none, so any magnetic order is left out", "terminating_element": null, "segregated_element": null, "method": "Periodic cells of alternating semiconductor and contact, each with two interfaces and its own orientation of the contact, which takes the strain. The learned potential PET-MAD chose each cell's endings and arrangement. Our DFT code then relaxed all but the semiconductor's middle in r²SCAN (PAW, 480 eV). A barrier joins r²SCAN's Fermi level to the bulk's HSE06 band edges through the electrostatic potential in that middle, with spin–orbit coupling in the valence edge. It and the interface energy are means of the cell's two interfaces. The interface energy is against the bulk semiconductor and the strained contact, whose strain energy is the learned potential's, at the chemical potentials given, which are in the middle of any range that is left free, and against the pure element for any added atoms. That with no reservoir has each cell at the potentials that favour it least, of those that the two crystals allow. A relaxation has settled once its forces are under 0.12 eV/Å and the next step promises under 0.03 eV, or once they are under 0.35 eV/Å and two steps have gained under 0.03 eV.", "check_against_measurements": {"summary": "This method failed its comparison with measurements on such contacts. Against published electron barriers of 28 contacts on ZnO and β-Ga₂O₃, it was 0.57 eV off (root mean square), and 0.28 eV too low on average. The difference between two contacts was 0.75 eV off, which is worse than the 0.25 eV of predicting none, as it makes barriers vary with the metal far more than measured ones do. Compounds and interface energies are unchecked. That comparison came before the search was made to favour stoichiometric faces, and a rerun of most of its cases was still worse than predicting none. The calculated gaps of ZnO and β-Ga₂O₃ are only 2.50 and 4.19 eV, against a measured 3.35 (as quoted in Allen's thesis, University of Canterbury, 2008) and 4.88 (as quoted by Mock et al., Physical Review B 96, 245205, 2017), so hole barriers are probably too low. So these values are this method's, and aren't known to be a real contact's.", "properties": {}}, "notes": ["every interface is clean and at 0 K; the search lets the outer 3 to 4 Å of each crystal mix, which for a reactive metal can take up most or all of the contact, as that may be only 11 Å thick", "the search is short and can miss the lowest arrangement, and the barriers have no image lowering or band bending", "the k-mesh is shifted to leave out the zone's centre, so states at a band's very edge aren't sampled; a negative barrier means that the Fermi level lies in the band, and its size is rough", "VASP supplied the band edges' small steps from the k-mesh to the true extrema, and the spin–orbit shift", "in choosing the cells, any more or less O than a stoichiometric face has was priced at whichever end of the semiconductor's range of chemical potentials favours it least"], "caution": "Some of these results are doubtful; see the notes after them.", "electron_barrier_eV": 0.42, "hole_barrier_eV": 4.2, "hse06_band_gap_eV": 4.62, "interface_energy_J_per_m2": 0.55, "interface_energy_with_no_reservoir_J_per_m2": 2.49, "values_are": "means over the cells", "cells_without_a_result": 0, "barrier_standard_error_eV": 0.18, "barrier_standard_error_is": "from the difference between a cell's two interfaces", "chemical_potentials_against_the_elements_eV": {"Ga": -2.59, "O": -1.72, "Nb": -1.13, "B": -0.57}, "cells": [{"contact_face": "(10-11)", "contact_strains_percent": [1.0, -3.6], "area_angstrom2": 64.5, "formula": "B58Ga60Nb35O99", "electron_barrier_eV": 0.33, "hole_barrier_eV": 4.3, "interface_energy_J_per_m2": 0.27, "k_mesh": [4, 4, 1], "largest_force_eV_per_angstrom": 0.102, "relaxation_settled": true, "thickest_mixed_layer_angstrom": 0.0, "contact_atoms": 93, "contact_atoms_over_3.6_angstrom_from_the_semiconductors": 63, "structure_from_the_learned_potential": {"lattice_angstrom": [[0.0, 8.633, 0.0], [-7.476, -4.317, 0.0], [-1.984, -3.45, 38.313]], "species": ["B", "B", "B", "B", "B", "Nb", "Nb", "Nb", "Nb", "Nb", "B", "B", "B", "B", "B", "B", "B", "B", "B", "Nb", "Nb", "Nb", "Nb", "Nb", "O", "O", "O", "O", "O", "O", "O", "O", "O", "Ga", "Ga", "Ga", "Ga", "Ga", "Ga", "O", "O", "O", "O", "O", "O", "O", "O", "O", "Ga", "Ga", "Ga", "Ga", "Ga", "Ga", "O", "O", "O", "O", "O", "O", "O", "O", "O", "Ga", "Ga", "Ga", "Ga", "Ga", "Ga", "O", "O", "O", "O", "O", "O", "O", "O", "O", "Ga", "Ga", "Ga", "Ga", "Ga", "Ga", "O", "O", "O", "O", "O", "O", "O", "O", "O", "Ga", "Ga", "Ga", "Ga", "Ga", "Ga", "O", "O", "O", "O", "O", "O", "O", "O", "O", "Ga", "Ga", "Ga", "Ga", "Ga", "Ga", "O", "O", "O", "O", "O", "O", "O", "O", "O", "Ga", "Ga", "Ga", "Ga", "Ga", "Ga", "O", "O", "O", "O", "O", "O", "O", "O", "O", "Ga", "Ga", "Ga", "Ga", "Ga", "Ga", "O", "O", "O", "O", "O", "O", "O", "O", "O", "Ga", "Ga", "Ga", "Ga", "Ga", "Ga", "O", "O", "O", "O", "O", "O", "O", "O", "O", "Ga", "Ga", "Ga", "Ga", "Ga", "Ga", "O", "O", "O", "O", "O", "O", "O", "O", "O", "Nb", "Nb", "Nb", "Nb", "Nb", "B", "B", "B", "B", "B", "B", "B", "B", "B", "Nb", "Nb", "Nb", "Nb", "Nb", "B", "B", "B", "B", "B", "B", "B", "B", "B", "B", "Nb", "Nb", "Nb", "Nb", "Nb", "B", "B", "B", "B", "B", "B", "B", "B", "B", "B", "Nb", "Nb", "Nb", "Nb", "Nb", "B", "B", "B", "B", "B", "B", "B", "B", "B", "B", "Nb", "Nb", "Nb", "Nb", "Nb", "B", "B", "B", "B", "B"], "cartesian_positions_angstrom": [[-4.905, 1.592, -15.334], [-3.394, -1.029, -15.322], [-1.921, 5.036, -15.281], [-0.406, 2.436, -15.266], [-6.407, 4.191, -15.224], [-5.515, -2.226, -14.997], [-2.536, 1.214, -14.956], [-7.009, 0.366, -14.936], [-4.033, 3.807, -14.918], [-1.046, 7.296, -14.892], [-4.624, 0.001, -14.68], [-6.142, 2.599, -14.579], [-1.63, 3.447, -14.569], [-3.145, 6.055, -14.557], [-0.168, 0.896, -14.46], [-5.553, -0.585, -13.367], [-7.206, 2.006, -13.217], [-2.633, 2.837, -13.205], [-1.23, 0.304, -13.097], [-4.848, 1.562, -12.947], [-1.871, 5.057, -12.919], [-3.354, -0.933, -12.912], [-0.09, 2.665, -12.824], [-6.282, 4.241, -12.818], [-6.659, 2.29, -11.896], [-2.053, 2.954, -11.885], [-1.812, 0.149, -11.78], [-6.658, -2.855, -11.439], [-4.746, 4.128, -11.324], [-7.199, -0.382, -11.154], [-1.697, 5.914, -11.171], [-3.942, -1.541, -11.13], [-4.21, 1.52, -11.126], [-2.468, 1.437, -10.447], [-5.024, -2.898, -10.374], [-0.011, 5.646, -10.348], [-4.886, 2.909, -9.834], [-2.523, 7.064, -9.785], [-7.41, -1.374, -9.604], [-0.938, 1.448, -9.195], [-5.955, 1.46, -9.105], [-0.74, 7.102, -9.098], [-3.167, 2.771, -9.048], [-3.16, 0.109, -9.052], [-5.685, -1.567, -8.981], [-5.759, 4.422, -8.967], [-3.492, 5.673, -8.96], [-0.759, 4.472, -8.86], [-4.93, 0.033, -8.184], [-0.003, 8.608, -8.172], [-2.503, 4.306, -8.077], [-2.489, 1.435, -7.567], [-4.978, 5.744, -7.519], [-7.48, 1.433, -7.495], [-4.232, 1.329, -6.821], [-1.497, 0.001, -6.81], [-6.741, -2.992, -6.79], [-1.719, 2.979, -6.77], [-4.203, -1.298, -6.775], [-6.47, -0.01, -6.773], [-6.716, 2.998, -6.765], [-4.003, 4.298, -6.726], [-1.744, 5.644, -6.726], [0.003, 2.877, -5.89], [-2.487, -1.423, -5.893], [-4.988, 2.866, -5.89], [-4.987, -0.014, -5.318], [-7.472, -4.309, -5.307], [-2.501, 4.326, -5.265], [-3.243, -0.113, -4.535], [-0.762, 1.568, -4.516], [-3.47, 2.866, -4.512], [-5.738, 4.192, -4.518], [-3.258, 5.896, -4.5], [-5.962, -1.45, -4.52], [-0.751, 4.192, -4.518], [-5.743, 1.561, -4.527], [-0.974, 7.199, -4.517], [-2.492, 1.439, -3.657], [-4.984, -2.878, -3.657], [0.0, 5.755, -3.657], [0.0, 2.878, -3.064], [-2.492, -1.439, -3.064], [-4.984, 2.878, -3.064], [-6.72, 0.128, -2.24], [-1.736, 2.75, -2.24], [-6.498, -2.878, -2.24], [-1.736, 0.128, -2.24], [-4.228, -1.567, -2.24], [-1.513, 5.755, -2.24], [-4.228, 4.445, -2.24], [-6.72, 2.75, -2.24], [-4.005, 1.439, -2.24], [-4.984, 0.0, -1.417], [-7.476, -4.316, -1.417], [-2.492, 4.316, -1.417], [-2.492, 1.439, -0.823], [-4.984, 5.755, -0.823], [-7.476, 1.439, -0.823], [-0.757, 1.311, 0.0], [-5.741, -1.311, 0.0], [-0.979, 4.316, 0.0], [-3.249, 5.627, 0.0], [-0.757, 7.322, 0.0], [-3.471, 0.0, 0.0], [-5.741, 1.311, 0.0], [-3.249, 3.006, 0.0], [-5.963, 4.316, 0.0], [0.0, 2.878, 0.823], [-2.492, -1.439, 0.823], [-4.984, 2.878, 0.823], [-4.984, 0.0, 1.417], [-7.476, -4.316, 1.417], [-2.492, 4.316, 1.417], [-4.228, 1.567, 2.24], [-6.72, -0.128, 2.24], [-4.005, -1.439, 2.24], [-6.72, -2.75, 2.24], [-1.736, -0.128, 2.24], [-6.498, 2.878, 2.24], [-1.736, 5.884, 2.24], [-4.228, 4.188, 2.24], [-1.513, 2.878, 2.24], [-2.492, 1.439, 3.064], [-4.984, -2.878, 3.064], [0.0, 5.755, 3.064], [0.0, 2.878, 3.657], [-2.492, -1.439, 3.657], [-4.984, 2.878, 3.657], [-5.746, -1.567, 4.518], [-3.254, 0.128, 4.517], [-5.96, 1.444, 4.516], [-0.762, 7.063, 4.518], [-5.731, 4.439, 4.512], [-0.984, 1.453, 4.5], [-3.265, 2.752, 4.536], [-0.748, 4.439, 4.52], [-3.463, 5.754, 4.526], [-4.992, 0.001, 5.307], [-7.48, -4.304, 5.266], [-2.48, 4.313, 5.319], [-2.507, 1.444, 5.893], [-4.972, -2.88, 5.889], [-0.001, 5.753, 5.89], [-1.522, 0.014, 6.725], [-6.704, -3.015, 6.726], [-4.222, -1.317, 6.764], [-1.74, 5.599, 6.774], [-6.704, 2.979, 6.769], [-1.758, 2.993, 6.775], [-6.498, 0.025, 6.79], [-4.236, 1.298, 6.81], [-4.018, 4.33, 6.821], [-2.485, 7.194, 7.497], [-7.469, -1.45, 7.521], [-4.982, 2.874, 7.567], [-7.46, 4.321, 8.076], [-4.96, -0.009, 8.171], [-2.546, 4.287, 8.185], [-0.998, 7.211, 8.861], [-0.672, 1.548, 8.959], [-5.931, -1.433, 8.968], [-0.782, 4.143, 8.98], [-3.499, 2.792, 9.049], [-5.799, 4.13, 9.049], [-3.286, -0.121, 9.096], [-3.269, 5.892, 9.104], [-5.767, 1.544, 9.192], [-0.087, 5.732, 9.606], [-2.362, 1.405, 9.782], [-5.059, 5.688, 9.833], [-2.39, 7.155, 10.348], [-7.438, -1.414, 10.377], [-4.995, 2.86, 10.445], [-4.188, 4.406, 11.12], [-1.68, 2.651, 11.124], [-1.781, 0.119, 11.17], [-1.051, 6.05, 11.156], [-6.185, -2.461, 11.326], [-6.652, 0.025, 11.433], [-4.209, 1.644, 11.778], [-6.522, 3.265, 11.885], [-3.635, -1.721, 11.891], [-5.513, -1.072, 12.82], [-7.24, 1.412, 12.825], [-2.498, 2.44, 12.909], [-0.95, -0.178, 12.915], [-3.915, 4.982, 12.945], [-4.634, 1.22, 13.098], [-6.124, 3.698, 13.208], [-3.118, -1.396, 13.215], [-1.7, 4.519, 13.366], [-5.674, 0.593, 14.462], [-1.18, 1.434, 14.554], [-7.152, 3.134, 14.573], [-4.161, -2.013, 14.58], [-2.673, 4.005, 14.677], [-3.302, 0.238, 14.893], [-6.262, -3.234, 14.918], [-1.794, 6.253, 14.934], [-4.767, 2.803, 14.956], [-0.296, 3.662, 14.994], [-5.408, -0.989, 15.226], [-6.89, 1.567, 15.268], [-0.91, -0.137, 15.281], [-2.397, 2.424, 15.321], [-3.91, 5.044, 15.334], [-4.869, 4.489, 16.7], [-6.345, -1.557, 16.682], [-1.87, -0.691, 16.69], [-0.372, 5.341, 16.694], [-3.367, 1.882, 16.71], [-0.983, 1.537, 17.045], [-2.486, 4.121, 17.068], [-5.479, 0.67, 17.019], [-3.978, -1.905, 17.035], [-6.972, 3.264, 17.027], [-6.083, -3.125, 17.388], [-0.096, 3.774, 17.404], [-3.096, 0.321, 17.393], [-1.597, 6.368, 17.396], [-4.593, 2.908, 17.4], [-7.028, -3.677, 18.795], [-1.045, 3.231, 18.814], [-4.037, -0.222, 18.805], [-2.541, 5.824, 18.813], [-5.535, 2.363, 18.8], [-3.151, 2.015, 19.165], [-4.647, 4.608, 19.153], [-0.162, 5.468, 19.155], [-6.141, -1.436, 19.152], [-1.655, -0.573, 19.156], [-0.771, 1.662, 19.509], [-2.265, 4.254, 19.52], [-5.259, 0.796, 19.504], [-3.76, -1.787, 19.511], [-6.754, 3.385, 19.498], [-1.718, 1.117, 20.92], [-3.208, 3.708, 20.924], [-6.206, 0.256, 20.923], [-4.7, -2.333, 20.914], [-0.223, 7.153, 20.907], [-5.318, 2.487, 21.262], [-6.802, -3.551, 21.242], [-2.316, 5.95, 21.292], [-0.837, 3.361, 21.278], [-3.818, -0.095, 21.282], [-2.945, 2.14, 21.626], [-4.424, 4.725, 21.605], [0.045, 5.583, 21.63], [-5.93, -1.305, 21.612], [-1.441, -0.457, 21.62]]}, "structure_relaxed_in_r2scan": {"lattice_angstrom": [[0.0, 8.633, 0.0], [-7.476, -4.317, 0.0], [-2.111, -3.518, 38.245]], "species": ["B", "B", "B", "B", "B", "Nb", "Nb", "Nb", "Nb", "Nb", "B", "B", "B", "B", "B", "B", "B", "B", "B", "Nb", "Nb", "Nb", "Nb", "Nb", "O", "O", "O", "O", "O", "O", "O", "O", "O", "Ga", "Ga", "Ga", "Ga", "Ga", "Ga", "O", "O", "O", "O", "O", "O", "O", "O", "O", "Ga", "Ga", "Ga", "Ga", "Ga", "Ga", "O", "O", "O", "O", "O", "O", "O", "O", "O", "Ga", "Ga", "Ga", "Ga", "Ga", "Ga", "O", "O", "O", "O", "O", "O", "O", "O", "O", "Ga", "Ga", "Ga", "Ga", "Ga", "Ga", "O", "O", "O", "O", "O", "O", "O", "O", "O", "Ga", "Ga", "Ga", "Ga", "Ga", "Ga", "O", "O", "O", "O", "O", "O", "O", "O", "O", "Ga", "Ga", "Ga", "Ga", "Ga", "Ga", "O", "O", "O", "O", "O", "O", "O", "O", "O", "Ga", "Ga", "Ga", "Ga", "Ga", "Ga", "O", "O", "O", "O", "O", "O", "O", "O", "O", "Ga", "Ga", "Ga", "Ga", "Ga", "Ga", "O", "O", "O", "O", "O", "O", "O", "O", "O", "Ga", "Ga", "Ga", "Ga", "Ga", "Ga", "O", "O", "O", "O", "O", "O", "O", "O", "O", "Ga", "Ga", "Ga", "Ga", "Ga", "Ga", "O", "O", "O", "O", "O", "O", "O", "O", "O", "Nb", "Nb", "Nb", "Nb", "Nb", "B", "B", "B", "B", "B", "B", "B", "B", "B", "Nb", "Nb", "Nb", "Nb", "Nb", "B", "B", "B", "B", "B", "B", "B", "B", "B", "B", "Nb", "Nb", "Nb", "Nb", "Nb", "B", "B", "B", "B", "B", "B", "B", "B", "B", "B", "Nb", "Nb", "Nb", "Nb", "Nb", "B", "B", "B", "B", "B", "B", "B", "B", "B", "B", "Nb", "Nb", "Nb", "Nb", "Nb", "B", "B", "B", "B", "B"], "cartesian_positions_angstrom": [[-4.898, 1.62, -15.302], [-3.389, -1.009, -15.299], [-1.926, 5.052, -15.252], [-0.391, 2.473, -15.25], [-6.39, 4.216, -15.206], [-5.486, -2.2, -14.98], [-2.492, 1.245, -14.949], [-7.011, 0.406, -14.914], [-4.022, 3.82, -14.894], [-1.027, 7.328, -14.867], [-4.61, 0.037, -14.656], [-6.154, 2.618, -14.525], [-1.631, 3.468, -14.53], [-3.147, 6.072, -14.504], [-0.152, 0.919, -14.501], [-5.578, -0.577, -13.377], [-7.25, 1.996, -13.168], [-2.635, 2.822, -13.146], [-1.19, 0.237, -13.012], [-4.857, 1.574, -12.926], [-1.863, 5.073, -12.901], [-3.361, -0.902, -12.896], [-0.072, 2.662, -12.834], [-6.35, 4.286, -12.838], [-6.684, 2.277, -11.857], [-2.045, 2.898, -11.827], [-1.851, 0.121, -11.712], [-6.769, -2.838, -11.283], [-4.769, 4.142, -11.316], [-7.181, -0.372, -11.137], [-1.712, 5.883, -11.079], [-3.959, -1.548, -11.103], [-4.251, 1.524, -11.047], [-2.495, 1.45, -10.457], [-5.049, -2.888, -10.402], [-0.018, 5.613, -10.344], [-4.899, 2.916, -9.851], [-2.531, 7.053, -9.797], [-7.403, -1.445, -9.672], [-0.989, 1.448, -9.102], [-5.98, 1.469, -9.043], [-0.757, 7.083, -9.015], [-3.194, 2.774, -9.003], [-3.172, 0.093, -9.007], [-5.702, -1.576, -8.932], [-5.763, 4.416, -8.926], [-3.496, 5.679, -8.909], [-0.74, 4.419, -8.831], [-4.939, 0.029, -8.21], [-0.011, 8.608, -8.172], [-2.487, 4.302, -8.095], [-2.488, 1.434, -7.588], [-4.975, 5.738, -7.536], [-7.476, 1.435, -7.526], [-4.228, 1.316, -6.785], [-1.499, 0.01, -6.757], [-6.734, -3.0, -6.742], [-1.737, 2.977, -6.717], [-4.212, -1.307, -6.729], [-6.474, 0.002, -6.725], [-6.725, 2.994, -6.716], [-4.003, 4.301, -6.687], [-1.732, 5.634, -6.69], [0.003, 2.882, -5.9], [-2.487, -1.427, -5.901], [-4.988, 2.862, -5.898], [-4.985, -0.014, -5.337], [-7.472, -4.31, -5.316], [-2.5, 4.32, -5.285], [-3.248, -0.12, -4.498], [-0.756, 1.566, -4.48], [-3.473, 2.87, -4.477], [-5.743, 4.188, -4.48], [-3.25, 5.888, -4.466], [-5.963, -1.442, -4.484], [-0.758, 4.187, -4.48], [-5.735, 1.559, -4.49], [-0.978, 7.204, -4.48], [-2.492, 1.439, -3.657], [-4.984, -2.878, -3.657], [0.0, 5.755, -3.657], [0.0, 2.878, -3.064], [-2.492, -1.439, -3.064], [-4.984, 2.878, -3.064], [-6.72, 0.128, -2.24], [-1.736, 2.75, -2.24], [-6.498, -2.878, -2.24], [-1.736, 0.128, -2.24], [-4.228, -1.567, -2.24], [-1.513, 5.755, -2.24], [-4.228, 4.445, -2.24], [-6.72, 2.75, -2.24], [-4.005, 1.439, -2.24], [-4.984, 0.0, -1.417], [-7.476, -4.316, -1.417], [-2.492, 4.316, -1.417], [-2.492, 1.439, -0.823], [-4.984, 5.755, -0.823], [-7.476, 1.439, -0.823], [-0.757, 1.311, 0.0], [-5.741, -1.311, 0.0], [-0.979, 4.316, 0.0], [-3.249, 5.627, 0.0], [-0.757, 7.322, 0.0], [-3.471, 0.0, 0.0], [-5.741, 1.311, 0.0], [-3.249, 3.006, 0.0], [-5.963, 4.316, 0.0], [0.0, 2.878, 0.823], [-2.492, -1.439, 0.823], [-4.984, 2.878, 0.823], [-4.984, 0.0, 1.417], [-7.476, -4.316, 1.417], [-2.492, 4.316, 1.417], [-4.228, 1.567, 2.24], [-6.72, -0.128, 2.24], [-4.005, -1.439, 2.24], [-6.72, -2.75, 2.24], [-1.736, -0.128, 2.24], [-6.498, 2.878, 2.24], [-1.736, 5.884, 2.24], [-4.228, 4.188, 2.24], [-1.513, 2.878, 2.24], [-2.492, 1.439, 3.064], [-4.984, -2.878, 3.064], [0.0, 5.755, 3.064], [0.0, 2.878, 3.657], [-2.492, -1.439, 3.657], [-4.984, 2.878, 3.657], [-5.737, -1.565, 4.481], [-3.255, 0.132, 4.482], [-5.959, 1.437, 4.482], [-0.753, 7.066, 4.481], [-5.731, 4.443, 4.478], [-0.98, 1.442, 4.468], [-3.254, 2.753, 4.5], [-0.751, 4.444, 4.486], [-3.464, 5.746, 4.493], [-4.989, -0.001, 5.319], [-7.472, -4.307, 5.286], [-2.475, 4.31, 5.34], [-2.498, 1.442, 5.903], [-4.961, -2.881, 5.9], [0.003, 5.756, 5.902], [-1.512, 0.003, 6.69], [-6.698, -3.014, 6.688], [-4.205, -1.311, 6.72], [-1.74, 5.609, 6.728], [-6.683, 2.993, 6.72], [-1.737, 2.996, 6.733], [-6.487, 0.017, 6.745], [-4.234, 1.306, 6.763], [-4.001, 4.321, 6.789], [-2.478, 7.194, 7.529], [-7.455, -1.454, 7.542], [-4.97, 2.874, 7.594], [-7.45, 4.309, 8.096], [-4.939, -0.002, 8.176], [-2.525, 4.293, 8.214], [-0.95, 7.17, 8.829], [-0.659, 1.553, 8.91], [-5.91, -1.43, 8.933], [-0.751, 4.154, 8.936], [-3.461, 2.795, 9.016], [-5.774, 4.154, 9.009], [-3.245, -0.116, 9.021], [-3.249, 5.914, 9.049], [-5.724, 1.582, 9.109], [-0.014, 5.697, 9.666], [-2.324, 1.406, 9.803], [-5.041, 5.7, 9.856], [-2.335, 7.143, 10.348], [-7.404, -1.372, 10.416], [-4.969, 2.882, 10.47], [-4.16, 4.444, 11.056], [-1.633, 2.66, 11.107], [-1.716, 0.111, 11.082], [-1.039, 6.04, 11.138], [-6.159, -2.428, 11.323], [-6.582, 0.132, 11.308], [-4.137, 1.66, 11.728], [-6.446, 3.229, 11.841], [-3.576, -1.702, 11.859], [-5.466, -1.0, 12.852], [-7.231, 1.409, 12.842], [-2.48, 2.463, 12.905], [-0.932, -0.143, 12.904], [-3.894, 4.999, 12.932], [-4.543, 1.171, 13.043], [-6.08, 3.713, 13.158], [-3.063, -1.351, 13.179], [-1.662, 4.548, 13.381], [-5.663, 0.605, 14.482], [-1.159, 1.456, 14.521], [-7.132, 3.162, 14.539], [-4.133, -1.985, 14.533], [-2.671, 4.023, 14.662], [-3.295, 0.248, 14.87], [-6.245, -3.218, 14.89], [-1.796, 6.293, 14.92], [-4.77, 2.811, 14.957], [-0.294, 3.67, 14.993], [-5.402, -0.971, 15.214], [-6.891, 1.595, 15.252], [-0.882, -0.102, 15.264], [-2.379, 2.449, 15.308], [-3.896, 5.072, 15.31], [-4.888, 4.494, 16.658], [-6.356, -1.554, 16.658], [-1.878, -0.687, 16.659], [-0.39, 5.343, 16.654], [-3.382, 1.89, 16.672], [-1.003, 1.549, 17.042], [-2.511, 4.122, 17.052], [-5.484, 0.68, 17.024], [-3.996, -1.895, 17.035], [-6.983, 3.262, 17.026], [-6.105, -3.123, 17.356], [-0.112, 3.781, 17.378], [-3.112, 0.323, 17.366], [-1.616, 6.371, 17.367], [-4.612, 2.915, 17.371], [-7.078, -3.689, 18.762], [-1.088, 3.221, 18.782], [-4.077, -0.229, 18.787], [-2.591, 5.811, 18.768], [-5.575, 2.356, 18.772], [-3.2, 2.008, 19.122], [-4.696, 4.599, 19.135], [-0.208, 5.454, 19.11], [-6.189, -1.45, 19.137], [-1.707, -0.59, 19.134], [-0.821, 1.654, 19.485], [-2.32, 4.242, 19.487], [-5.317, 0.782, 19.478], [-3.816, -1.802, 19.479], [-6.807, 3.374, 19.47], [-1.797, 1.095, 20.89], [-3.292, 3.68, 20.888], [-6.281, 0.233, 20.897], [-4.782, -2.359, 20.885], [-0.303, 7.13, 20.875], [-5.404, 2.453, 21.217], [-6.888, -3.585, 21.196], [-2.392, 5.912, 21.234], [-0.922, 3.337, 21.227], [-3.897, -0.126, 21.226], [-3.034, 2.113, 21.605], [-4.516, 4.699, 21.583], [-0.034, 5.552, 21.596], [-6.014, -1.33, 21.593], [-1.524, -0.482, 21.596]]}}, {"contact_face": "(10-11)", "contact_strains_percent": [1.0, -3.6], "area_angstrom2": 64.5, "formula": "B62Ga60Nb30O90", "electron_barrier_eV": 0.72, "hole_barrier_eV": 3.91, "interface_energy_J_per_m2": 2.12, "rough_electron_barriers_at_the_semiconductors_upper_and_lower_faces_from_the_field_in_its_middle_eV": [0.18, 1.25], "k_mesh": [4, 4, 1], "largest_force_eV_per_angstrom": 0.048, "relaxation_settled": true, "thickest_mixed_layer_angstrom": 0.7, "contact_atoms": 92, "contact_atoms_over_3.6_angstrom_from_the_semiconductors": 60, "structure_from_the_learned_potential": {"lattice_angstrom": [[0.0, 8.633, 0.0], [-7.476, -4.317, 0.0], [0.868, 0.583, 37.183]], "species": ["B", "B", "B", "B", "B", "Nb", "Nb", "Nb", "Nb", "Nb", "B", "B", "B", "B", "B", "B", "B", "B", "B", "B", "Nb", "Nb", "Nb", "Nb", "Nb", "B", "B", "B", "B", "B", "B", "O", "Ga", "Ga", "Ga", "O", "O", "O", "O", "O", "O", "O", "O", "Ga", "Ga", "Ga", "Ga", "Ga", "Ga", "O", "O", "O", "O", "O", "O", "O", "O", "O", "Ga", "Ga", "Ga", "Ga", "Ga", "Ga", "O", "O", "O", "O", "O", "O", "O", "O", "O", "Ga", "Ga", "Ga", "Ga", "Ga", "Ga", "O", "O", "O", "O", "O", "O", "O", "O", "O", "Ga", "Ga", "Ga", "Ga", "Ga", "Ga", "O", "O", "O", "O", "O", "O", "O", "O", "O", "Ga", "Ga", "Ga", "Ga", "Ga", "Ga", "O", "O", "O", "O", "O", "O", "O", "O", "O", "Ga", "Ga", "Ga", "Ga", "Ga", "Ga", "O", "O", "O", "O", "O", "O", "O", "O", "O", "Ga", "Ga", "Ga", "Ga", "Ga", "Ga", "O", "O", "O", "O", "O", "O", "O", "O", "O", "Ga", "Ga", "Ga", "Ga", "Ga", "Ga", "O", "O", "O", "O", "O", "O", "O", "Ga", "O", "O", "Ga", "Ga", "Ga", "Ga", "Ga", "O", "O", "O", "O", "O", "O", "O", "O", "B", "O", "Ga", "Ga", "Ga", "B", "B", "B", "B", "B", "Nb", "Nb", "Nb", "Nb", "Nb", "B", "B", "B", "B", "B", "B", "B", "B", "B", "B", "Nb", "Nb", "Nb", "Nb", "Nb", "B", "B", "B", "B", "B", "B", "B", "B", "B", "B", "Nb", "Nb", "Nb", "Nb", "Nb", "B", "B", "B", "B", "B", "B", "B", "B", "B", "B", "Nb", "Nb", "Nb", "Nb", "Nb", "B", "B", "B", "B", "B"], "cartesian_positions_angstrom": [[-1.185, 5.602, -14.582], [-5.667, 1.288, -14.581], [-7.173, -3.021, -14.577], [-2.685, 1.292, -14.572], [-4.176, 5.602, -14.574], [-5.669, -1.141, -14.251], [-2.683, -1.145, -14.224], [-1.181, 3.182, -14.21], [-7.165, 3.164, -14.216], [-4.184, 3.175, -14.2], [-5.68, 5.037, -13.878], [-7.152, 0.718, -13.876], [-1.191, 0.72, -13.87], [-2.677, 5.025, -13.871], [-4.181, 0.719, -13.859], [-1.194, -0.355, -12.376], [-5.697, 3.946, -12.364], [-7.148, -0.377, -12.306], [-4.183, -0.39, -12.296], [-2.657, 3.928, -12.272], [-1.181, 5.764, -12.256], [-7.162, -2.818, -12.226], [-4.185, 5.784, -12.226], [-2.684, 1.467, -12.215], [-5.671, 1.45, -12.176], [-5.663, -1.017, -11.842], [-4.187, 3.364, -11.84], [-2.666, -0.979, -11.818], [-7.205, 3.363, -11.784], [-1.156, 3.316, -11.749], [-7.194, 2.539, -10.232], [-6.028, 1.861, -9.907], [-4.642, 3.312, -9.837], [-2.608, -1.376, -9.759], [-0.041, 2.962, -9.618], [-0.65, 7.164, -9.242], [-3.299, 0.138, -8.994], [-3.366, 5.77, -8.99], [-5.74, 4.487, -8.974], [-0.855, 1.411, -8.987], [-5.771, -1.387, -8.957], [-3.132, 2.876, -8.954], [-0.702, 4.548, -8.886], [-7.404, -4.257, -8.073], [-2.441, 4.369, -8.067], [-4.869, -0.081, -8.004], [-2.436, 1.467, -7.796], [-4.956, 5.775, -7.751], [-0.038, 5.666, -7.454], [-6.681, 2.919, -6.878], [-4.219, 1.338, -6.843], [-1.488, -0.014, -6.795], [-6.455, 0.005, -6.7], [-1.704, 2.996, -6.733], [-3.995, 4.356, -6.731], [-4.218, -1.355, -6.702], [-1.733, 5.671, -6.698], [-6.66, -3.02, -6.702], [0.001, 2.845, -5.896], [-2.487, -1.399, -5.89], [-4.954, 2.889, -5.95], [-4.994, -0.0, -5.249], [-7.472, -4.294, -5.286], [-2.506, 4.312, -5.282], [-3.245, -0.114, -4.506], [-0.759, 1.568, -4.482], [-3.477, 2.863, -4.5], [-5.737, 4.173, -4.51], [-3.238, 5.896, -4.468], [-5.971, -1.442, -4.477], [-0.753, 4.194, -4.497], [-5.743, 1.58, -4.51], [-0.96, 7.206, -4.509], [-2.492, 1.439, -3.657], [-4.984, -2.878, -3.657], [0.0, 5.755, -3.657], [0.0, 2.878, -3.064], [-2.492, -1.439, -3.064], [-4.984, 2.878, -3.064], [-6.72, 0.128, -2.24], [-1.736, 2.75, -2.24], [-6.498, -2.878, -2.24], [-1.736, 0.128, -2.24], [-4.228, -1.567, -2.24], [-1.513, 5.755, -2.24], [-4.228, 4.445, -2.24], [-6.72, 2.75, -2.24], [-4.005, 1.439, -2.24], [-4.984, 0.0, -1.417], [-7.476, -4.316, -1.417], [-2.492, 4.316, -1.417], [-2.492, 1.439, -0.823], [-4.984, 5.755, -0.823], [-7.476, 1.439, -0.823], [-0.757, 1.311, 0.0], [-5.741, -1.311, 0.0], [-0.979, 4.316, 0.0], [-3.249, 5.627, 0.0], [-0.757, 7.322, 0.0], [-3.471, 0.0, 0.0], [-5.741, 1.311, 0.0], [-3.249, 3.006, 0.0], [-5.963, 4.316, 0.0], [0.0, 2.878, 0.823], [-2.492, -1.439, 0.823], [-4.984, 2.878, 0.823], [-4.984, 0.0, 1.417], [-7.476, -4.316, 1.417], [-2.492, 4.316, 1.417], [-4.228, 1.567, 2.24], [-6.72, -0.128, 2.24], [-4.005, -1.439, 2.24], [-6.72, -2.75, 2.24], [-1.736, -0.128, 2.24], [-6.498, 2.878, 2.24], [-1.736, 5.884, 2.24], [-4.228, 4.188, 2.24], [-1.513, 2.878, 2.24], [-2.492, 1.439, 3.064], [-4.984, -2.878, 3.064], [0.0, 5.755, 3.064], [0.0, 2.878, 3.657], [-2.492, -1.439, 3.657], [-4.984, 2.878, 3.657], [-5.752, -1.57, 4.481], [-3.244, 0.134, 4.508], [-5.96, 1.444, 4.515], [-0.763, 7.08, 4.528], [-5.729, 4.432, 4.501], [-0.981, 1.443, 4.518], [-3.245, 2.75, 4.513], [-0.761, 4.445, 4.522], [-3.457, 5.756, 4.503], [-4.988, -0.013, 5.288], [-7.464, -4.304, 5.321], [-2.493, 4.314, 5.331], [-2.492, 1.447, 5.872], [-4.967, -2.889, 5.878], [-0.014, 5.772, 5.898], [-4.275, -1.301, 6.684], [-6.69, -3.05, 6.701], [-3.958, 4.337, 6.758], [-6.525, 0.028, 6.748], [-6.732, 2.996, 6.781], [-4.213, 1.358, 6.792], [-1.719, 5.652, 6.799], [-1.719, 3.004, 6.813], [-1.543, 0.018, 6.83], [-7.409, -1.488, 7.492], [-4.979, 2.937, 7.535], [-2.581, -1.45, 7.527], [-5.104, 0.064, 8.142], [-7.408, 4.234, 8.203], [-2.426, 4.406, 8.219], [-3.34, -0.172, 8.866], [-0.641, 1.615, 8.893], [-5.993, -1.391, 8.937], [-5.662, 4.225, 8.968], [-3.266, 5.923, 9.026], [-3.388, 2.884, 9.069], [-5.718, 1.59, 9.105], [-2.4, 1.342, 9.099], [-0.949, 7.272, 9.218], [-0.816, 4.3, 9.226], [-5.004, -2.739, 9.909], [-0.03, 5.849, 10.266], [-4.929, 2.87, 10.325], [-0.06, 2.98, 10.41], [-2.498, -1.309, 10.431], [-1.998, 0.592, 10.954], [-6.58, -2.747, 11.126], [-4.194, -1.381, 11.19], [-4.392, 4.467, 11.278], [-6.711, 0.108, 11.324], [-6.506, 2.817, 11.376], [-1.676, 5.949, 11.488], [-1.848, 2.875, 11.55], [-2.569, 1.676, 11.549], [-3.944, 1.69, 11.779], [-5.043, -0.028, 12.105], [-2.716, 4.546, 12.152], [-6.262, 4.459, 12.186], [-4.826, -0.112, 14.173], [-3.29, 4.231, 14.179], [-6.296, 4.234, 14.211], [-1.816, -0.04, 14.218], [-0.323, 4.252, 14.258], [-1.791, 6.095, 14.584], [-3.306, 1.774, 14.595], [-6.326, 1.768, 14.617], [-4.806, -2.519, 14.642], [-0.339, 1.791, 14.646], [-3.302, -0.684, 14.683], [-0.334, 7.958, 14.701], [-4.793, 3.624, 14.717], [-6.325, -0.696, 14.727], [-1.798, 3.627, 14.747], [-4.804, 2.53, 16.259], [-3.305, -1.786, 16.264], [-0.32, 6.85, 16.269], [-6.304, -1.787, 16.286], [-1.822, 2.526, 16.282], [-4.807, 0.067, 16.594], [-3.304, 4.39, 16.602], [-6.3, 4.387, 16.608], [-1.818, 0.071, 16.631], [-0.323, 4.387, 16.646], [-1.816, 6.272, 16.966], [-6.299, 1.956, 16.969], [-3.317, 1.952, 16.972], [-4.804, -2.36, 16.978], [-0.322, 1.953, 16.987], [-0.318, 0.837, 18.382], [-6.296, 0.841, 18.378], [-3.315, 0.84, 18.375], [-1.818, 5.158, 18.381], [-4.805, 5.154, 18.375], [-3.31, -1.593, 18.727], [-1.817, 2.721, 18.732], [-6.299, -1.592, 18.735], [-4.804, 2.729, 18.726], [-0.318, 7.037, 18.726], [-1.816, 0.297, 19.089], [-0.32, 4.616, 19.095], [-4.805, 0.299, 19.086], [-3.31, 4.615, 19.089], [-6.3, 4.615, 19.089], [-1.814, -0.792, 20.488], [-0.321, 3.528, 20.497], [-4.806, -0.791, 20.487], [-3.309, 3.527, 20.493], [-6.299, 3.525, 20.49], [-4.805, 5.421, 20.85], [-3.309, 1.102, 20.844], [-0.321, 1.099, 20.85], [-6.297, 1.106, 20.846], [-1.814, 5.419, 20.852], [-3.308, -1.334, 21.197], [-1.815, 2.988, 21.211], [-6.304, -1.33, 21.203], [-4.801, 2.985, 21.201], [-0.319, 7.302, 21.201]]}, "structure_relaxed_in_r2scan": {"lattice_angstrom": [[0.0, 8.633, 0.0], [-7.476, -4.317, 0.0], [0.912, 0.519, 37.222]], "species": ["B", "B", "B", "B", "B", "Nb", "Nb", "Nb", "Nb", "Nb", "B", "B", "B", "B", "B", "B", "B", "B", "B", "B", "Nb", "Nb", "Nb", "Nb", "Nb", "B", "B", "B", "B", "B", "B", "O", "Ga", "Ga", "Ga", "O", "O", "O", "O", "O", "O", "O", "O", "Ga", "Ga", "Ga", "Ga", "Ga", "Ga", "O", "O", "O", "O", "O", "O", "O", "O", "O", "Ga", "Ga", "Ga", "Ga", "Ga", "Ga", "O", "O", "O", "O", "O", "O", "O", "O", "O", "Ga", "Ga", "Ga", "Ga", "Ga", "Ga", "O", "O", "O", "O", "O", "O", "O", "O", "O", "Ga", "Ga", "Ga", "Ga", "Ga", "Ga", "O", "O", "O", "O", "O", "O", "O", "O", "O", "Ga", "Ga", "Ga", "Ga", "Ga", "Ga", "O", "O", "O", "O", "O", "O", "O", "O", "O", "Ga", "Ga", "Ga", "Ga", "Ga", "Ga", "O", "O", "O", "O", "O", "O", "O", "O", "O", "Ga", "Ga", "Ga", "Ga", "Ga", "Ga", "O", "O", "O", "O", "O", "O", "O", "O", "O", "Ga", "Ga", "Ga", "Ga", "Ga", "Ga", "O", "O", "O", "O", "O", "O", "O", "Ga", "O", "O", "Ga", "Ga", "Ga", "Ga", "Ga", "O", "O", "O", "O", "O", "O", "O", "O", "B", "O", "Ga", "Ga", "Ga", "B", "B", "B", "B", "B", "Nb", "Nb", "Nb", "Nb", "Nb", "B", "B", "B", "B", "B", "B", "B", "B", "B", "B", "Nb", "Nb", "Nb", "Nb", "Nb", "B", "B", "B", "B", "B", "B", "B", "B", "B", "B", "Nb", "Nb", "Nb", "Nb", "Nb", "B", "B", "B", "B", "B", "B", "B", "B", "B", "B", "Nb", "Nb", "Nb", "Nb", "Nb", "B", "B", "B", "B", "B"], "cartesian_positions_angstrom": [[-1.232, 5.584, -14.585], [-5.713, 1.273, -14.587], [-7.216, -3.028, -14.562], [-2.733, 1.261, -14.58], [-4.225, 5.578, -14.578], [-5.709, -1.158, -14.261], [-2.731, -1.166, -14.237], [-1.24, 3.155, -14.232], [-7.214, 3.154, -14.223], [-4.228, 3.144, -14.215], [-5.724, 5.008, -13.886], [-7.204, 0.694, -13.889], [-1.235, 0.696, -13.874], [-2.728, 5.0, -13.881], [-4.22, 0.698, -13.863], [-1.231, -0.39, -12.386], [-5.738, 3.91, -12.386], [-7.198, -0.397, -12.328], [-4.222, -0.412, -12.275], [-2.696, 3.906, -12.274], [-1.228, 5.719, -12.277], [-7.214, -2.842, -12.225], [-4.224, 5.761, -12.258], [-2.717, 1.45, -12.241], [-5.719, 1.395, -12.2], [-5.714, -1.04, -11.858], [-4.226, 3.343, -11.834], [-2.704, -1.017, -11.809], [-7.238, 3.331, -11.764], [-1.197, 3.297, -11.757], [-7.194, 2.569, -10.208], [-6.04, 1.865, -9.88], [-4.65, 3.274, -9.824], [-2.595, -1.37, -9.744], [-0.022, 2.922, -9.636], [-0.656, 7.144, -9.188], [-3.297, 0.138, -8.944], [-3.358, 5.772, -8.958], [-5.728, 4.466, -8.927], [-0.855, 1.415, -8.915], [-5.765, -1.406, -8.9], [-3.144, 2.87, -8.909], [-0.685, 4.507, -8.859], [-7.396, -4.261, -8.058], [-2.427, 4.369, -8.074], [-4.871, -0.084, -7.985], [-2.437, 1.468, -7.778], [-4.946, 5.774, -7.751], [-0.036, 5.676, -7.483], [-6.687, 2.918, -6.831], [-4.224, 1.334, -6.795], [-1.483, -0.014, -6.751], [-6.459, 0.024, -6.671], [-1.709, 2.997, -6.69], [-3.988, 4.364, -6.695], [-4.218, -1.352, -6.667], [-1.719, 5.666, -6.68], [-6.653, -3.025, -6.665], [0.009, 2.85, -5.903], [-2.483, -1.407, -5.886], [-4.953, 2.898, -5.946], [-4.989, 0.007, -5.252], [-7.474, -4.292, -5.286], [-2.5, 4.307, -5.29], [-3.244, -0.117, -4.48], [-0.754, 1.567, -4.455], [-3.478, 2.868, -4.475], [-5.742, 4.174, -4.483], [-3.233, 5.889, -4.447], [-5.967, -1.434, -4.456], [-0.755, 4.194, -4.47], [-5.737, 1.577, -4.477], [-0.961, 7.21, -4.479], [-2.492, 1.439, -3.657], [-4.984, -2.878, -3.657], [0.0, 5.755, -3.657], [0.0, 2.878, -3.064], [-2.492, -1.439, -3.064], [-4.984, 2.878, -3.064], [-6.72, 0.128, -2.24], [-1.736, 2.75, -2.24], [-6.498, -2.878, -2.24], [-1.736, 0.128, -2.24], [-4.228, -1.567, -2.24], [-1.513, 5.755, -2.24], [-4.228, 4.445, -2.24], [-6.72, 2.75, -2.24], [-4.005, 1.439, -2.24], [-4.984, 0.0, -1.417], [-7.476, -4.316, -1.417], [-2.492, 4.316, -1.417], [-2.492, 1.439, -0.823], [-4.984, 5.755, -0.823], [-7.476, 1.439, -0.823], [-0.757, 1.311, 0.0], [-5.741, -1.311, 0.0], [-0.979, 4.316, 0.0], [-3.249, 5.627, 0.0], [-0.757, 7.322, 0.0], [-3.471, 0.0, 0.0], [-5.741, 1.311, 0.0], [-3.249, 3.006, 0.0], [-5.963, 4.316, 0.0], [0.0, 2.878, 0.823], [-2.492, -1.439, 0.823], [-4.984, 2.878, 0.823], [-4.984, 0.0, 1.417], [-7.476, -4.316, 1.417], [-2.492, 4.316, 1.417], [-4.228, 1.567, 2.24], [-6.72, -0.128, 2.24], [-4.005, -1.439, 2.24], [-6.72, -2.75, 2.24], [-1.736, -0.128, 2.24], [-6.498, 2.878, 2.24], [-1.736, 5.884, 2.24], [-4.228, 4.188, 2.24], [-1.513, 2.878, 2.24], [-2.492, 1.439, 3.064], [-4.984, -2.878, 3.064], [0.0, 5.755, 3.064], [0.0, 2.878, 3.657], [-2.492, -1.439, 3.657], [-4.984, 2.878, 3.657], [-5.747, -1.567, 4.463], [-3.247, 0.134, 4.483], [-5.962, 1.439, 4.494], [-0.76, 7.074, 4.505], [-5.736, 4.432, 4.483], [-0.982, 1.438, 4.494], [-3.242, 2.748, 4.491], [-0.763, 4.444, 4.501], [-3.459, 5.748, 4.482], [-4.983, -0.014, 5.294], [-7.471, -4.307, 5.326], [-2.493, 4.309, 5.331], [-2.489, 1.44, 5.87], [-4.971, -2.894, 5.884], [-0.012, 5.763, 5.896], [-4.256, -1.311, 6.657], [-6.7, -3.039, 6.677], [-3.968, 4.316, 6.722], [-6.52, 0.017, 6.723], [-6.733, 2.994, 6.75], [-4.221, 1.346, 6.742], [-1.722, 5.634, 6.767], [-1.717, 2.998, 6.775], [-1.539, -0.002, 6.775], [-7.416, -1.481, 7.517], [-4.983, 2.918, 7.533], [-2.565, -1.465, 7.533], [-5.103, 0.047, 8.139], [-7.406, 4.226, 8.201], [-2.433, 4.392, 8.214], [-3.335, -0.171, 8.828], [-0.656, 1.587, 8.864], [-5.984, -1.414, 8.905], [-5.663, 4.216, 8.926], [-3.278, 5.908, 8.978], [-3.396, 2.868, 9.016], [-5.712, 1.594, 9.048], [-2.405, 1.333, 9.122], [-0.977, 7.248, 9.147], [-0.797, 4.25, 9.16], [-5.006, -2.751, 9.917], [-0.045, 5.831, 10.262], [-4.936, 2.857, 10.318], [-0.077, 2.96, 10.441], [-2.5, -1.315, 10.43], [-1.994, 0.566, 10.948], [-6.583, -2.772, 11.1], [-4.203, -1.386, 11.145], [-4.4, 4.454, 11.244], [-6.706, 0.094, 11.279], [-6.538, 2.824, 11.306], [-1.684, 5.912, 11.4], [-1.854, 2.859, 11.515], [-2.582, 1.665, 11.525], [-3.962, 1.676, 11.682], [-5.047, -0.042, 12.115], [-2.735, 4.553, 12.168], [-6.266, 4.44, 12.203], [-4.836, -0.045, 14.185], [-3.295, 4.293, 14.204], [-6.3, 4.298, 14.236], [-1.826, 0.026, 14.29], [-0.332, 4.325, 14.334], [-1.801, 6.177, 14.69], [-3.319, 1.855, 14.694], [-6.328, 1.846, 14.696], [-4.814, -2.441, 14.723], [-0.349, 1.864, 14.713], [-3.31, -0.606, 14.74], [-0.342, 8.026, 14.739], [-4.798, 3.697, 14.778], [-6.333, -0.623, 14.786], [-1.807, 3.7, 14.809], [-4.812, 2.603, 16.32], [-3.316, -1.715, 16.326], [-0.318, 6.924, 16.336], [-6.301, -1.718, 16.338], [-1.825, 2.598, 16.338], [-4.811, 0.141, 16.668], [-3.312, 4.458, 16.679], [-6.296, 4.456, 16.671], [-1.821, 0.137, 16.702], [-0.325, 4.462, 16.714], [-1.818, 6.337, 17.024], [-6.303, 2.026, 17.032], [-3.317, 2.022, 17.033], [-4.806, -2.283, 17.041], [-0.322, 2.013, 17.029], [-0.316, 0.863, 18.424], [-6.299, 0.862, 18.423], [-3.318, 0.867, 18.422], [-1.823, 5.19, 18.429], [-4.81, 5.175, 18.414], [-3.31, -1.567, 18.794], [-1.822, 2.75, 18.795], [-6.314, -1.57, 18.803], [-4.808, 2.743, 18.795], [-0.327, 7.058, 18.799], [-1.812, 0.312, 19.137], [-0.322, 4.628, 19.143], [-4.805, 0.312, 19.127], [-3.316, 4.629, 19.132], [-6.298, 4.631, 19.132], [-1.816, -0.821, 20.541], [-0.325, 3.499, 20.549], [-4.808, -0.818, 20.532], [-3.312, 3.496, 20.536], [-6.302, 3.493, 20.538], [-4.807, 5.378, 20.877], [-3.3, 1.052, 20.871], [-0.311, 1.063, 20.872], [-6.293, 1.059, 20.869], [-1.824, 5.392, 20.889], [-3.31, -1.379, 21.242], [-1.816, 2.946, 21.256], [-6.304, -1.371, 21.249], [-4.801, 2.944, 21.254], [-0.32, 7.264, 21.254]]}}, {"contact_face": "(0001)", "contact_strains_percent": [5.2, 5.2], "area_angstrom2": 64.5, "formula": "B56Ga54Nb35O90", "electron_barrier_eV": 0.23, "hole_barrier_eV": 4.39, "interface_energy_J_per_m2": -0.74, "k_mesh": [4, 4, 1], "largest_force_eV_per_angstrom": 0.104, "relaxation_settled": true, "thickest_mixed_layer_angstrom": 0.0, "contact_atoms": 91, "contact_atoms_over_3.6_angstrom_from_the_semiconductors": 49, "structure_from_the_learned_potential": {"lattice_angstrom": [[0.0, 8.633, 0.0], [-7.476, -4.317, 0.0], [0.897, 3.34, 36.595]], "species": ["Nb", "Nb", "Nb", "Nb", "Nb", "Nb", "Nb", "B", "B", "B", "B", "B", "B", "B", "B", "B", "B", "B", "B", "B", "B", "Nb", "Nb", "Nb", "Nb", "Nb", "Nb", "Nb", "O", "O", "O", "O", "O", "O", "O", "O", "O", "Ga", "Ga", "Ga", "Ga", "Ga", "Ga", "O", "O", "O", "O", "O", "O", "O", "O", "O", "Ga", "Ga", "Ga", "Ga", "Ga", "Ga", "O", "O", "O", "O", "O", "O", "O", "O", "O", "Ga", "Ga", "Ga", "Ga", "Ga", "Ga", "O", "O", "O", "O", "O", "O", "O", "O", "O", "Ga", "Ga", "Ga", "Ga", "Ga", "Ga", "O", "O", "O", "O", "O", "O", "O", "O", "O", "Ga", "Ga", "Ga", "Ga", "Ga", "Ga", "O", "O", "O", "O", "O", "O", "O", "O", "O", "Ga", "Ga", "Ga", "Ga", "Ga", "Ga", "O", "O", "O", "O", "O", "O", "O", "O", "O", "Ga", "Ga", "Ga", "Ga", "Ga", "Ga", "O", "O", "O", "O", "O", "O", "O", "O", "O", "Ga", "Ga", "Ga", "Ga", "Ga", "Ga", "O", "O", "O", "O", "O", "O", "O", "O", "O", "Ga", "Ga", "Ga", "Ga", "Ga", "Ga", "O", "O", "O", "O", "O", "O", "O", "O", "O", "Nb", "Nb", "Nb", "Nb", "Nb", "Nb", "Nb", "B", "B", "B", "B", "B", "B", "B", "B", "B", "B", "B", "B", "B", "B", "Nb", "Nb", "Nb", "Nb", "Nb", "Nb", "Nb", "B", "B", "B", "B", "B", "B", "B", "B", "B", "B", "B", "B", "B", "B", "Nb", "Nb", "Nb", "Nb", "Nb", "Nb", "Nb", "B", "B", "B", "B", "B", "B", "B", "B", "B", "B", "B", "B", "B", "B"], "cartesian_positions_angstrom": [[-6.539, 2.591, -16.191], [-4.386, 5.054, -16.171], [-3.323, 1.96, -16.165], [-1.171, 4.434, -16.152], [-5.462, -0.494, -16.149], [-0.114, 1.351, -16.147], [-2.253, -1.121, -16.139], [-1.523, 2.59, -14.578], [-4.016, -1.717, -14.562], [-4.74, 3.183, -14.552], [-2.953, 3.826, -14.538], [-2.588, 5.635, -14.532], [-5.13, 1.324, -14.532], [-6.914, 0.748, -14.512], [-6.159, 4.45, -14.494], [-7.218, -1.121, -14.496], [-3.677, 0.121, -14.481], [-0.84, 6.298, -14.482], [-1.925, 0.703, -14.474], [-5.821, -2.332, -14.478], [-0.495, 8.155, -14.446], [-6.494, 2.612, -13.093], [-3.302, 2.024, -13.059], [-4.34, 5.069, -13.05], [-5.438, -0.487, -12.969], [-0.184, 1.424, -12.955], [-1.14, 4.363, -12.932], [-2.341, -1.265, -12.877], [-4.214, -1.755, -11.732], [-1.654, 2.52, -11.716], [-1.615, 5.84, -11.48], [-6.955, -0.107, -11.442], [-4.157, 1.51, -11.306], [-4.344, 4.247, -11.259], [-6.725, -2.748, -11.204], [-6.559, 2.781, -11.172], [-1.96, -0.247, -11.144], [-0.027, 5.712, -10.31], [-2.523, 1.371, -10.278], [-5.016, -2.897, -10.278], [-4.998, 2.851, -9.968], [-7.438, -1.472, -9.916], [-2.433, 7.22, -9.703], [-0.804, 4.359, -9.116], [-3.43, 5.78, -9.071], [-5.727, -1.534, -9.051], [-3.27, 2.746, -9.056], [-0.98, 1.441, -9.044], [-5.966, 1.415, -9.009], [-5.717, 4.427, -8.963], [-0.735, 7.034, -8.949], [-3.274, 0.104, -8.926], [-2.494, 4.287, -8.185], [-7.455, -4.298, -8.152], [-5.014, 0.007, -8.129], [-2.509, 1.43, -7.497], [-7.457, 1.466, -7.497], [-4.99, 5.74, -7.496], [-1.739, 5.62, -6.79], [-3.986, 4.306, -6.775], [-6.514, -0.01, -6.769], [-1.733, 3.003, -6.778], [-6.736, -2.988, -6.768], [-1.506, -0.012, -6.766], [-4.23, -1.322, -6.759], [-4.247, 1.314, -6.738], [-6.704, 3.027, -6.739], [-0.01, 2.88, -5.893], [-2.492, -1.448, -5.897], [-4.978, 2.884, -5.886], [-4.983, 0.0, -5.284], [-7.479, -4.32, -5.296], [-2.491, 4.318, -5.311], [-3.241, -0.127, -4.512], [-0.764, 1.568, -4.515], [-3.466, 2.874, -4.514], [-5.735, 4.198, -4.514], [-3.254, 5.884, -4.519], [-5.964, -1.444, -4.513], [-0.755, 4.193, -4.518], [-5.749, 1.568, -4.506], [-0.979, 7.183, -4.516], [-2.492, 1.439, -3.657], [-4.984, -2.878, -3.657], [0.0, 5.755, -3.657], [0.0, 2.878, -3.064], [-2.492, -1.439, -3.064], [-4.984, 2.878, -3.064], [-6.72, 0.128, -2.24], [-1.736, 2.75, -2.24], [-6.498, -2.878, -2.24], [-1.736, 0.128, -2.24], [-4.228, -1.567, -2.24], [-1.513, 5.755, -2.24], [-4.228, 4.445, -2.24], [-6.72, 2.75, -2.24], [-4.005, 1.439, -2.24], [-4.984, 0.0, -1.417], [-7.476, -4.316, -1.417], [-2.492, 4.316, -1.417], [-2.492, 1.439, -0.823], [-4.984, 5.755, -0.823], [-7.476, 1.439, -0.823], [-0.757, 1.311, 0.0], [-5.741, -1.311, 0.0], [-0.979, 4.316, 0.0], [-3.249, 5.627, 0.0], [-0.757, 7.322, 0.0], [-3.471, 0.0, 0.0], [-5.741, 1.311, 0.0], [-3.249, 3.006, 0.0], [-5.963, 4.316, 0.0], [0.0, 2.878, 0.823], [-2.492, -1.439, 0.823], [-4.984, 2.878, 0.823], [-4.984, 0.0, 1.417], [-7.476, -4.316, 1.417], [-2.492, 4.316, 1.417], [-4.228, 1.567, 2.24], [-6.72, -0.128, 2.24], [-4.005, -1.439, 2.24], [-6.72, -2.75, 2.24], [-1.736, -0.128, 2.24], [-6.498, 2.878, 2.24], [-1.736, 5.884, 2.24], [-4.228, 4.188, 2.24], [-1.513, 2.878, 2.24], [-2.492, 1.439, 3.064], [-4.984, -2.878, 3.064], [0.0, 5.755, 3.064], [0.0, 2.878, 3.657], [-2.492, -1.439, 3.657], [-4.984, 2.878, 3.657], [-5.753, -1.56, 4.522], [-3.226, 0.128, 4.497], [-5.97, 1.441, 4.534], [-0.756, 7.044, 4.523], [-5.748, 4.443, 4.511], [-0.971, 1.455, 4.52], [-3.25, 2.739, 4.517], [-0.754, 4.442, 4.525], [-3.474, 5.768, 4.5], [-4.959, 0.0, 5.26], [-7.489, -4.322, 5.257], [-2.499, 4.322, 5.261], [-2.468, 1.432, 5.917], [-4.987, -2.853, 5.898], [-0.023, 5.746, 5.937], [-4.245, 1.284, 6.703], [-1.513, -0.03, 6.712], [-4.041, 4.317, 6.689], [-4.243, -1.318, 6.761], [-1.728, 3.015, 6.79], [-6.684, -2.997, 6.799], [-1.746, 5.646, 6.807], [-6.678, 2.989, 6.815], [-6.582, 0.0, 6.853], [-4.941, 2.834, 7.495], [-7.478, -1.48, 7.671], [-2.515, -1.439, 7.724], [-0.027, 0.025, 8.033], [-2.563, 4.312, 8.035], [-5.024, 0.003, 8.065], [-3.353, -0.122, 8.922], [-3.658, 3.009, 8.905], [-0.754, 1.578, 8.949], [-0.977, 7.33, 9.01], [-3.263, 5.798, 9.062], [-5.709, 1.458, 9.208], [-6.055, -1.219, 9.184], [-1.122, 4.139, 9.459], [-6.098, 4.216, 9.468], [-4.739, 2.838, 10.636], [-6.746, 0.303, 10.681], [-5.598, -2.727, 10.713], [-1.334, 2.316, 10.706], [-0.252, 7.734, 10.801], [-2.37, 5.315, 10.812], [-3.459, -0.258, 10.848], [-3.132, 1.632, 12.201], [-7.401, -3.315, 12.226], [-4.916, 1.002, 12.233], [-2.824, 3.459, 12.227], [-7.048, -1.502, 12.242], [-4.202, 4.685, 12.235], [-1.695, 0.367, 12.246], [-5.282, -0.831, 12.258], [-3.885, -2.086, 12.286], [-6.363, 2.182, 12.287], [-0.635, 5.912, 12.293], [-2.084, 7.138, 12.304], [-5.966, 4.065, 12.309], [-0.99, 4.056, 12.327], [-4.569, 2.835, 13.886], [-1.356, 2.218, 13.894], [-5.628, -2.707, 13.894], [-6.693, 0.357, 13.9], [-2.435, 5.3, 13.913], [-0.287, 7.769, 13.919], [-3.496, -0.23, 13.937], [-4.211, 4.686, 15.537], [-5.277, -0.862, 15.542], [-7.414, -3.328, 15.536], [-2.074, 7.152, 15.548], [-6.343, 2.216, 15.539], [-1.004, 4.067, 15.537], [-3.136, 1.61, 15.54], [-5.985, 4.072, 15.536], [-7.056, -1.484, 15.536], [-1.712, 0.371, 15.546], [-3.855, -2.094, 15.544], [-0.65, 5.919, 15.543], [-2.786, 3.45, 15.535], [-4.92, 0.993, 15.541], [-5.634, -2.709, 17.172], [-6.698, 0.372, 17.172], [-1.358, 2.224, 17.177], [-3.493, -0.237, 17.175], [-0.285, 7.772, 17.176], [-2.426, 5.3, 17.174], [-4.562, 2.84, 17.171], [-4.21, 4.687, 18.805], [-5.273, -0.858, 18.803], [-7.416, -3.324, 18.807], [-2.071, 7.153, 18.805], [-6.339, 2.219, 18.812], [-1.0, 4.069, 18.814], [-3.138, 1.608, 18.812], [-5.988, 4.072, 18.805], [-7.057, -1.471, 18.809], [-1.71, 0.371, 18.81], [-3.85, -2.096, 18.8], [-0.645, 5.92, 18.81], [-2.783, 3.453, 18.812], [-4.921, 0.988, 18.812]]}, "structure_relaxed_in_r2scan": {"lattice_angstrom": [[0.0, 8.633, 0.0], [-7.476, -4.317, 0.0], [0.894, 3.341, 36.33]], "species": ["Nb", "Nb", "Nb", "Nb", "Nb", "Nb", "Nb", "B", "B", "B", "B", "B", "B", "B", "B", "B", "B", "B", "B", "B", "B", "Nb", "Nb", "Nb", "Nb", "Nb", "Nb", "Nb", "O", "O", "O", "O", "O", "O", "O", "O", "O", "Ga", "Ga", "Ga", "Ga", "Ga", "Ga", "O", "O", "O", "O", "O", "O", "O", "O", "O", "Ga", "Ga", "Ga", "Ga", "Ga", "Ga", "O", "O", "O", "O", "O", "O", "O", "O", "O", "Ga", "Ga", "Ga", "Ga", "Ga", "Ga", "O", "O", "O", "O", "O", "O", "O", "O", "O", "Ga", "Ga", "Ga", "Ga", "Ga", "Ga", "O", "O", "O", "O", "O", "O", "O", "O", "O", "Ga", "Ga", "Ga", "Ga", "Ga", "Ga", "O", "O", "O", "O", "O", "O", "O", "O", "O", "Ga", "Ga", "Ga", "Ga", "Ga", "Ga", "O", "O", "O", "O", "O", "O", "O", "O", "O", "Ga", "Ga", "Ga", "Ga", "Ga", "Ga", "O", "O", "O", "O", "O", "O", "O", "O", "O", "Ga", "Ga", "Ga", "Ga", "Ga", "Ga", "O", "O", "O", "O", "O", "O", "O", "O", "O", "Ga", "Ga", "Ga", "Ga", "Ga", "Ga", "O", "O", "O", "O", "O", "O", "O", "O", "O", "Nb", "Nb", "Nb", "Nb", "Nb", "Nb", "Nb", "B", "B", "B", "B", "B", "B", "B", "B", "B", "B", "B", "B", "B", "B", "Nb", "Nb", "Nb", "Nb", "Nb", "Nb", "Nb", "B", "B", "B", "B", "B", "B", "B", "B", "B", "B", "B", "B", "B", "B", "Nb", "Nb", "Nb", "Nb", "Nb", "Nb", "Nb", "B", "B", "B", "B", "B", "B", "B", "B", "B", "B", "B", "B", "B", "B"], "cartesian_positions_angstrom": [[-6.528, 2.601, -16.107], [-4.406, 5.034, -16.083], [-3.345, 1.973, -16.082], [-1.183, 4.441, -16.049], [-5.474, -0.49, -16.049], [-0.108, 1.346, -16.049], [-2.253, -1.111, -16.036], [-1.531, 2.599, -14.526], [-4.038, -1.727, -14.503], [-4.762, 3.18, -14.461], [-2.961, 3.812, -14.482], [-2.593, 5.613, -14.49], [-5.115, 1.327, -14.436], [-6.932, 0.756, -14.424], [-6.15, 4.447, -14.393], [-7.214, -1.101, -14.412], [-3.688, 0.147, -14.401], [-0.837, 6.301, -14.416], [-1.927, 0.702, -14.389], [-5.805, -2.331, -14.398], [-0.489, 8.176, -14.355], [-6.518, 2.599, -13.066], [-3.29, 2.031, -13.026], [-4.304, 5.056, -13.026], [-5.44, -0.489, -12.941], [-0.173, 1.459, -12.94], [-1.209, 4.367, -12.874], [-2.366, -1.277, -12.869], [-4.202, -1.746, -11.675], [-1.636, 2.548, -11.636], [-1.647, 5.874, -11.373], [-6.98, -0.093, -11.385], [-4.152, 1.544, -11.232], [-4.341, 4.262, -11.185], [-6.726, -2.759, -11.149], [-6.562, 2.781, -11.122], [-1.948, -0.218, -11.139], [-0.02, 5.724, -10.282], [-2.523, 1.358, -10.26], [-5.033, -2.893, -10.265], [-4.986, 2.859, -9.979], [-7.454, -1.46, -9.931], [-2.428, 7.178, -9.778], [-0.791, 4.372, -9.048], [-3.444, 5.789, -9.008], [-5.744, -1.538, -9.007], [-3.268, 2.737, -8.989], [-0.987, 1.451, -8.997], [-5.964, 1.422, -8.955], [-5.718, 4.425, -8.909], [-0.756, 7.037, -8.906], [-3.258, 0.076, -8.902], [-2.5, 4.294, -8.185], [-7.465, -4.303, -8.165], [-5.0, 0.001, -8.141], [-2.504, 1.437, -7.512], [-7.454, 1.455, -7.504], [-4.994, 5.74, -7.508], [-1.732, 5.616, -6.743], [-3.989, 4.316, -6.731], [-6.506, -0.007, -6.725], [-1.739, 3.003, -6.731], [-6.732, -2.996, -6.727], [-1.509, -0.0, -6.725], [-4.24, -1.326, -6.716], [-4.234, 1.306, -6.705], [-6.715, 3.016, -6.699], [-0.009, 2.878, -5.896], [-2.492, -1.446, -5.905], [-4.979, 2.881, -5.895], [-4.984, -0.002, -5.296], [-7.479, -4.319, -5.307], [-2.49, 4.318, -5.317], [-3.247, -0.13, -4.483], [-0.758, 1.566, -4.483], [-3.469, 2.879, -4.484], [-5.739, 4.193, -4.484], [-3.248, 5.882, -4.488], [-5.965, -1.439, -4.481], [-0.758, 4.189, -4.486], [-5.742, 1.565, -4.477], [-0.981, 7.19, -4.485], [-2.492, 1.439, -3.657], [-4.984, -2.878, -3.657], [0.0, 5.755, -3.657], [0.0, 2.878, -3.064], [-2.492, -1.439, -3.064], [-4.984, 2.878, -3.064], [-6.72, 0.128, -2.24], [-1.736, 2.75, -2.24], [-6.498, -2.878, -2.24], [-1.736, 0.128, -2.24], [-4.228, -1.567, -2.24], [-1.513, 5.755, -2.24], [-4.228, 4.445, -2.24], [-6.72, 2.75, -2.24], [-4.005, 1.439, -2.24], [-4.984, 0.0, -1.417], [-7.476, -4.316, -1.417], [-2.492, 4.316, -1.417], [-2.492, 1.439, -0.823], [-4.984, 5.755, -0.823], [-7.476, 1.439, -0.823], [-0.757, 1.311, 0.0], [-5.741, -1.311, 0.0], [-0.979, 4.316, 0.0], [-3.249, 5.627, 0.0], [-0.757, 7.322, 0.0], [-3.471, 0.0, 0.0], [-5.741, 1.311, 0.0], [-3.249, 3.006, 0.0], [-5.963, 4.316, 0.0], [0.0, 2.878, 0.823], [-2.492, -1.439, 0.823], [-4.984, 2.878, 0.823], [-4.984, 0.0, 1.417], [-7.476, -4.316, 1.417], [-2.492, 4.316, 1.417], [-4.228, 1.567, 2.24], [-6.72, -0.128, 2.24], [-4.005, -1.439, 2.24], [-6.72, -2.75, 2.24], [-1.736, -0.128, 2.24], [-6.498, 2.878, 2.24], [-1.736, 5.884, 2.24], [-4.228, 4.188, 2.24], [-1.513, 2.878, 2.24], [-2.492, 1.439, 3.064], [-4.984, -2.878, 3.064], [0.0, 5.755, 3.064], [0.0, 2.878, 3.657], [-2.492, -1.439, 3.657], [-4.984, 2.878, 3.657], [-5.747, -1.563, 4.485], [-3.24, 0.131, 4.46], [-5.968, 1.432, 4.494], [-0.75, 7.052, 4.486], [-5.756, 4.447, 4.476], [-0.975, 1.451, 4.484], [-3.244, 2.747, 4.483], [-0.757, 4.445, 4.488], [-3.474, 5.756, 4.47], [-4.963, -0.007, 5.266], [-7.491, -4.317, 5.266], [-2.493, 4.323, 5.276], [-2.474, 1.436, 5.923], [-4.985, -2.865, 5.905], [-0.02, 5.755, 5.938], [-4.249, 1.297, 6.669], [-1.516, -0.027, 6.666], [-4.055, 4.298, 6.676], [-4.236, -1.32, 6.718], [-1.727, 3.022, 6.755], [-6.695, -2.986, 6.76], [-1.752, 5.639, 6.754], [-6.672, 2.999, 6.767], [-6.57, -0.002, 6.798], [-4.962, 2.809, 7.552], [-7.48, -1.462, 7.684], [-2.504, -1.446, 7.743], [-0.03, 0.041, 8.018], [-2.576, 4.309, 8.028], [-5.015, -0.0, 8.043], [-3.358, -0.12, 8.885], [-3.634, 3.01, 8.912], [-0.763, 1.571, 8.904], [-0.963, 7.342, 8.94], [-3.228, 5.808, 9.013], [-5.696, 1.481, 9.137], [-6.061, -1.202, 9.129], [-1.08, 4.131, 9.384], [-6.086, 4.209, 9.427], [-4.774, 2.88, 10.633], [-6.798, 0.345, 10.628], [-5.618, -2.718, 10.69], [-1.301, 2.316, 10.693], [-0.249, 7.692, 10.78], [-2.332, 5.306, 10.8], [-3.486, -0.262, 10.829], [-3.12, 1.623, 12.121], [-7.394, -3.332, 12.148], [-4.91, 1.008, 12.169], [-2.836, 3.466, 12.139], [-7.032, -1.481, 12.18], [-4.185, 4.71, 12.155], [-1.703, 0.357, 12.156], [-5.284, -0.812, 12.186], [-3.88, -2.101, 12.192], [-6.386, 2.16, 12.238], [-0.645, 5.923, 12.262], [-2.091, 7.142, 12.22], [-5.996, 4.093, 12.259], [-0.985, 4.054, 12.293], [-4.561, 2.848, 13.782], [-1.359, 2.204, 13.804], [-5.635, -2.698, 13.819], [-6.683, 0.363, 13.815], [-2.442, 5.315, 13.844], [-0.308, 7.772, 13.844], [-3.49, -0.243, 13.874], [-4.211, 4.69, 15.432], [-5.273, -0.857, 15.44], [-7.414, -3.319, 15.419], [-2.074, 7.158, 15.444], [-6.34, 2.225, 15.43], [-1.004, 4.075, 15.441], [-3.131, 1.611, 15.425], [-5.995, 4.071, 15.435], [-7.06, -1.486, 15.428], [-1.717, 0.367, 15.446], [-3.863, -2.095, 15.436], [-0.659, 5.922, 15.435], [-2.791, 3.451, 15.417], [-4.917, 0.994, 15.431], [-5.638, -2.71, 17.045], [-6.704, 0.376, 17.05], [-1.361, 2.23, 17.04], [-3.49, -0.241, 17.046], [-0.288, 7.777, 17.043], [-2.432, 5.298, 17.042], [-4.563, 2.834, 17.049], [-4.217, 4.695, 18.655], [-5.275, -0.855, 18.649], [-7.413, -3.312, 18.66], [-2.078, 7.156, 18.656], [-6.338, 2.223, 18.667], [-1.0, 4.079, 18.671], [-3.134, 1.608, 18.654], [-5.998, 4.079, 18.658], [-7.063, -1.471, 18.665], [-1.724, 0.372, 18.665], [-3.867, -2.098, 18.642], [-0.652, 5.922, 18.653], [-2.791, 3.459, 18.659], [-4.924, 0.99, 18.667]]}}], "notes_on_the_results": {"notes": ["in cells 1 and 3 the two interfaces together hold much more O than the semiconductor's formula gives, as the search could add and remove atoms; a real contact with less O to draw on could have another barrier", "at electron barriers under 0.27 eV the Fermi level is inside r²SCAN's own conduction band, whose electrons may hold the barrier up", "a negative interface energy may mean that the two crystals gain by reacting, or may come from where a free chemical potential was put in its range. The barrier is that of the arrangements found, and another search could give a different one", "the search could add or remove atoms at the chemical potentials given, as if from a reservoir, and the interface energy includes what that gained; had the two crystals been their only source, with pure elements left over, the same cells would give 2.49 J/m², or less if those elements reacted in turn"]}, "run_times": ["structure search with the learned potential PET-MAD, 3 runs (235 to 252 atoms): 856 to 1,011 s each on 16 vCPUs (AMD EPYC, Intel Xeon).", "r²SCAN relaxation in our DFT code, 3 runs (235 to 252 atoms): 332 to 489 s each on 16 vCPUs (AMD EPYC, Intel Xeon).", "r²SCAN single point in our DFT code (252 atoms): 2,968 s on 16 vCPUs (Intel Xeon).", "r²SCAN single point in our DFT code, 2 runs (235 to 242 atoms): 373 to 497 s each on 16 vCPUs (AMD EPYC, Intel Xeon)."]}